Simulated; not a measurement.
{"formula": "K5TeO6", "space_group": "C2/m", "property": "magnetocrystalline anisotropy and orbital moments", "method": {"name": "r²SCAN with spin–orbit coupling, by second variation with a local stand-in for r²SCAN's exchange–correlation kernel in the spins' response", "program": "dft", "known_error": "On 20 ferromagnetic metals in our tests, given their measured structures and orders, it had the measured easy direction for 15 and the anisotropy constant within a factor of two for 10, but another order can reverse its sign."}, "notes": ["These values belong to the calculated collinear order, which may well not be the real one, and another order would have others.", "The finest k-mesh has 1,728 points, with 121 empty bands and a smearing of 0.1 eV.", "An element's sites are numbered as they come in the structure.", "The remaining notes are on the crystal's structure and ground state.", "Without a U, r²SCAN can turn an insulating oxide or halide with moments into a metal.", "r²SCAN can give a metal moments that are too large, or that the real one lacks, and can choose the wrong order."], "caution": "The crystal's structure or ground state is in some doubt; see the notes after the results.", "values": {"anisotropy_constant_MJ_per_m3": null}, "structure": {"cell": {"a": 6.485, "b": 11.028, "c": 6.272, "beta": 111.16}, "sites": [["K", "2a", 0, 0, 0], ["K", "4g", 0, 0.3279, 0], ["K", "4h", 0, 0.1662, 0.5], ["Te", "2d", 0, 0.5, 0.5], ["O", "4i", 0.3205, 0, 0.6902], ["O", "8j", 0.1887, 0.3749, 0.6951]], "relaxed_in": "r²SCAN", "starting_structure": "a calculated one from the Alexandria database"}, "ground_state": {"method": "r²SCAN", "program": "dft", "energy_above_hull_meV_per_atom": 41, "magnetic_order": "ferromagnetic", "kind_of_order_is_decided_in_this_method": false}, "notes_on_the_results": {"notes": ["None of the figures below is given as a value, since it is an oxide or a halide that comes out as a metal, which is often false and then spoils the anisotropy.", "Spin–orbit coupling is added to the collinear state by second variation. In r²SCAN the spin moments within atomic spheres are O1 0.18, O2 0.14 μB. The net spin moment gives μ₀M = 0.06 T.", "The easiest direction comes out as [0.30 0 1]. Spins along b cost 0.0029 meV per magnetic atom more, and along [1 0 0.06], the hardest, 0.0043. The barrier between the first two is K = 0.0133 MJ/m³, to within about 0.0263 from the k-points and their smearing.", "Orbital moments within atomic spheres, in second variation, with the spins along [0.30 0 1] and then along b, and positive where parallel to the atom's spin: O1 0.004 and 0.001; O2 0.003 and 0.003 μB.", "The remaining notes are on the crystal's structure and ground state.", "The magnetic order is undecided, since the lowest states are too close to rank with confidence.", "The ground state's Fermi level lies about 0.1 eV below a gap of about 2.7 eV, with 1 hole between them for every 12 atoms."]}, "run_times": {"this_property": ["r²SCAN single point with force-theorem magnetic anisotropy, 2 runs (12 atoms, 6×6×6 k-mesh, spin-polarised): 2.1 min and 6.0 min (12×12×12 k-mesh for the non-self-consistent bands) on 16 vCPUs (Intel Xeon).", "pymatgen, Ewald sums of magnetic dipoles: 1 s on 4 vCPUs (Intel Xeon).", "Together these used 2.1 vCPU-hours."]}}